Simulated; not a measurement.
{"formula": "K2MnPu2Se6", "space_group": "C2/m", "property": "relaxed structure and formation energy", "method": {"name": "r²SCAN+rVV10", "program": "dft", "known_error": "On compounds of Pa to Cm in our tests, with or without rVV10, it missed over 50 measured formation enthalpies by 0.07 to 0.08 eV per atom and 147 volumes by 2.2% on average."}, "notes": ["A learned potential took the relaxation's first steps, and DFT finished it. No distortion of lower symmetry was looked for, except any that an order of spins or orbitals brings, so the crystal may be unstable against one.", "The hull is built from a list of measured and predicted phases of these elements, in the same method. Most of those were relaxed by a learned potential and then loosely by DFT, which in a few left the potential's cell as it was.", "In our tests the cohesive energies of 22 transition metals missed by 0.4 eV per atom on average, and a compound carries its elements' errors in proportion.", "In our tests the cohesive energies of Th to Cm missed by up to 1 eV per atom.", "The density takes Pu's mass number as 244.", "A label such as Se1 counts that element's sites, in the structure's order.", "Our list of phases has no other structure of this formula, so none was compared.", "A partly filled 5f shell has several states in r²SCAN, and a calculation can end in one that is up to 0.1 eV per atom above the lowest, with another gap and another ranking of the magnetic orders.", "The moments on plutonium are the spins alone, without the orbital moment, which opposes the spin and is usually as large or larger. The real moments on plutonium, and their order, may be quite different, or they may vanish. With five 5f electrons plutonium's real moment is about 1 μB at most, and with six it is zero, so a larger spin here doesn't mean a larger real moment.", "Plutonium has no stable isotope, so this crystal is radioactive.", "r²SCAN+rVV10 can choose the wrong magnetic order, or give one to a crystal that really has none."], "caution": "Some of these results are doubtful; see the notes after them.", "values": {"formation_energy_eV_per_atom": -1.461, "energy_above_hull_meV_per_atom": 63, "cohesive_energy_eV_per_atom": 4.09, "band_gap_eV": 0.25, "density_g_per_cm3": 5.54, "volume_Å3_per_atom": 29.83, "magnetic_order": "ferromagnetic", "kind_of_order_is_decided_in_this_method": false, "net_moment_μB_per_formula_unit": 13.0, "dimensions_of_bonding": 3, "is_polar": false, "nearest_neighbours_Å": {"Mn–Se": 2.7, "Pu–Se": 2.83, "K–Se": 3.27}, "neighbours": {"K": "6 Se (4 at 3.27 and 2 at 3.32 Å) [KSe₆ octahedron, angles 73 to 105°]", "Mn": "6 Se (2 at 2.70 and 4 at 2.74 Å) [MnSe₆ octahedron]", "Pu": "6 Se at 2.83 Å [PuSe₆ octahedron, angles 84 to 94°]", "Se1": "1 Mn at 2.70 Å, 2 Pu at 2.83 Å and 2 K at 3.27 Å", "Se2": "1 Mn at 2.74 Å, 2 Pu at 2.83 Å and 2 K at 3.27 and 3.32 Å"}, "lowest_mixture_of_other_formulas": [{"formula": "KPuSe2", "space_group": "R-3m", "share_of_atoms": 0.364, "formation_energy_eV_per_atom": -1.837, "structure_is_from": "Alexandria"}, {"formula": "K2Mn3Se4", "space_group": "Ibam", "share_of_atoms": 0.273, "formation_energy_eV_per_atom": -1.179, "structure_is_by_analogy": true}, {"formula": "KPu2Se6", "space_group": "Immm", "share_of_atoms": 0.273, "formation_energy_eV_per_atom": -1.406, "structure_is_by_analogy": true}, {"formula": "PuSe2", "space_group": "P2_1/c", "share_of_atoms": 0.091, "formation_energy_eV_per_atom": -1.658, "structure_is_by_analogy": true}], "energy_above_that_mixture_meV_per_atom": 63}, "structure": {"cell": {"a": 7.048, "b": 12.135, "c": 8.026, "beta": 107.06}, "sites": [["K", "4g", 0, 0.1679, 0], ["Mn", "2c", 0, 0, 0.5], ["Pu", "4h", 0, 0.3332, 0.5], ["Se", "4i", 0.2523, 0, 0.3036], ["Se", "8j", 0.2293, 0.1612, 0.6997]], "relaxed_in": "r²SCAN+rVV10", "before_relaxation": {"source": "a calculated one from the Alexandria database", "space_group": "C2/m", "cell": {"a": 7.047, "b": 12.145, "c": 8.174, "beta": 106.88}, "sites": [["K", "4g", 0, 0.1688, 0], ["Mn", "2c", 0, 0, 0.5], ["Pu", "4h", 0, 0.3331, 0.5], ["Se", "4i", 0.2476, 0, 0.3091], ["Se", "8j", 0.2256, 0.1586, 0.6942]]}}, "notes_on_the_results": {"notes": ["Through its 6 Se, Mn shares edges with 6 Pu. Through its 6 Se, Pu shares edges with 3 Mn and 3 Pu. That count leaves out K.", "The formation energy is relative to bcc K, antiferromagnetic δ-Mn (lower in r²SCAN+rVV10 than its usual form), distorted δ-Pu (not its usual form, antiferromagnetic in r²SCAN+rVV10, unlike the real metal) and trigonal Se.", "The magnetic order is undecided, since the lowest states are too close to rank with confidence.", "A distortion to a lower symmetry shifts atoms by up to 0.02 Å, which is averaged out in the structure that is given. Before that averaging, Pu has 6 Se at 2.81 to 2.85 Å.", "Whether the band gap is direct is left open, since the calculated cell, of 44 atoms, is nearly 4 copies of a smaller one, whose bands it folds together. r²SCAN puts the filled 5f levels of plutonium too high and the empty ones too low, so the real gap may be much wider than r²SCAN's.", "A further run with spin–orbit coupling isn't counted, since we couldn't show that it has the same state of the electrons.", "The bands are those of the cell of 44 atoms that gives the energy. It is made of copies or near copies of a smaller one, of 11 atoms, but a fresh run in that ended 2.9 meV per atom higher, with a gap of 0.16 eV on its own k-mesh. Such a difference can come from another state of the electrons, from a slight distortion that is lost, or from the k-mesh.", "A further start on the same structure and k-points, with the DFT code's light search for a lower state, ended at the same energy. That search tries few states, and is no full test of this one's stability, so there may be a lower one, with other bands."]}, "run_times": {"relaxation_and_ground_state": ["The learned potential PET-OMat, first guess at the structure, which DFT may not use (11 atoms): 6 s on 4 vCPUs (Intel Xeon).", "r²SCAN+rVV10 single point (11 atoms, 30 k-points, spin-polarised): 11 min on 4 vCPUs (Intel Xeon).", "r²SCAN+rVV10 single point, 19 runs (spin-polarised): from 30 s (11 atoms, 63 k-points, light settings) to 9.8 min (44 atoms, 16 k-points, light settings) on 16 vCPUs (Intel Xeon), summing to 48 min.", "r²SCAN+rVV10 single point, 2 runs (44 atoms, spin-polarised): 14 min (16 k-points, light settings) and 35 min (42 k-points) on 32 vCPUs (Intel Xeon).", "r²SCAN+rVV10 relaxation, 7 runs (spin-polarised): from 3.0 min (11 atoms, 63 k-points, 6 steps) to 32 min (44 atoms, 42 k-points, 2 steps) on 16 vCPUs (Intel Xeon), summing to 1.9 h.", "r²SCAN+rVV10 single point, with its SCF unconverged (44 atoms, 42 k-points, spin-polarised): 20 min on 16 vCPUs (Intel Xeon).", "r²SCAN+rVV10 single point with band energies, 4 runs (spin-polarised): from 62 s (11 atoms, 36 k-points, bands at 20 k-points) to 59 min (44 atoms, 42 k-points, bands at 21 k-points) on 16 vCPUs (Intel Xeon), summing to 99 min.", "r²SCAN+rVV10+SOC single point with band energies, 2 runs (11 atoms, 36 k-points): 4.3 min (bands at 20 k-points) and 21 min (with a search for the band edges over many further k-points) on 16 vCPUs (Intel Xeon).", "r²SCAN+rVV10 single point with a light search for a lower state (44 atoms, 42 k-points, spin-polarised): 32 min on 16 vCPUs (Intel Xeon).", "Together these used 118 vCPU-hours."]}}